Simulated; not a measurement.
{"formula": "LiNiPO4", "space_group": "Pnma", "property": "refractive index and optical absorption", "method": {"name": "r²SCAN+U by independent particles, moved to HSE06's gap, without excitons, local fields, phonons or spin–orbit coupling", "program": "dft", "known_error": "We have no test on magnets, and in our tests on 54 other crystals with direct gaps over 1.2 eV, it missed the refractive index measured below the gap by 3% on average."}, "notes": ["In a magnet one shift for all transitions is crude, and those within an ion's own shell, which colour many such crystals, are missing.", "The onsets share the error of HSE06's gap. In our tests on 44 magnetic insulators of 3d metals, HSE06 missed the measured gap, mostly an edge of absorption, by 0.7 eV on average, and was usually too wide.", "Coordinates of k are in the reciprocal axes of the conventional cell.", "The remaining notes are on the crystal's structure and ground state.", "In our tests on oxides of divalent Mn or Ni, the gap in r²SCAN with a U was mostly too narrow, by up to 1.8 eV.", "r²SCAN+U can choose the wrong magnetic order, or give one to a crystal that really has none."], "values": {"refractive_index_at_long_wavelengths": 1.71, "electronic_permittivity": 2.93, "refractive_index_at_589_nm": 1.73, "refractive_index_at_589_nm_by_polarisation": {"along a": 1.73, "along b": 1.71, "along c": 1.74}, "birefringence_at_long_wavelengths": 0.022, "birefringence_at_589_nm": 0.022, "abbe_number": 60, "onset_of_direct_absorption_at_1_per_μm_eV": 5.66, "onset_above_band_gap_eV": 0.14, "onset_of_direct_absorption_at_10_per_μm_eV": 5.81, "direct_absorption_at_589_nm_per_μm": 0, "efficiency_of_an_ideal_solar_cell_0.5_μm_thick_by_direct_absorption_percent": 0.0}, "measured": ["Measured: refractive index 1.709 (single crystal, at 632.8 nm, middle principal value, Brewster angle).", "Measured: refractive index 1.713 (single crystal, at 632.8 nm, greatest principal value, Brewster angle).", "Measured: refractive index 1.698 (single crystal, at 632.8 nm, least principal value, Brewster angle)."], "structure": {"cell": {"a": 10.036, "b": 5.852, "c": 4.676}, "sites": [["Li", "4a", 0, 0, 0], ["Ni", "4c", 0.2253, 0.25, 0.4828], ["P", "4c", 0.4065, 0.25, 0.917], ["O", "4c", 0.0496, 0.25, 0.703], ["O", "4c", 0.4017, 0.25, 0.2424], ["O", "8d", 0.165, 0.5417, 0.2758]], "relaxed_in": "r²SCAN+U (U = 2.4 eV on Ni)", "starting_structure": "a measured one from the Crystallography Open Database"}, "ground_state": {"method": "r²SCAN+U", "program": "dft", "energy_above_hull_meV_per_atom": 0, "magnetic_order": "antiferromagnetic"}, "notes_on_the_results": {"notes": ["Every transition is moved up by 1.25 eV, which makes the least direct gap 5.64 eV, as in HSE06. The band gap in HSE06 is 5.52 eV, and without phonons nothing is absorbed between the two.", "The transition across r²SCAN+U's least direct gap, at a point near k = (0, 0.4, 0.5), is weak: its Kane energy 2|p|²/m is 0.04 eV, as a mean over polarisations (0.00 along a, 0.00 along b and 0.13 along c). No transition at that point up to 3.0 eV higher has a mean Kane energy of 1 eV.", "The polarisations' onsets lie close together: their spread, from where one reaches 1 per μm to where all do, is 0.05 eV.", "Up to 13 eV, the mean ε₂, smoothed by 0.1 eV, has peaks of 1.1 at 6.0 eV and 0.97 at 7.7 eV."]}, "run_times": {"this_property": ["HSE06 single point with band energies (28 atoms, 16 k-points, bands at 7 k-points, spin-polarised): 46 s on 16 vCPUs (AMD EPYC).", "r²SCAN+U single point with independent-particle optics (28 atoms, 144 k-points, 72-point k-mesh for the optics, 188 bands, k·p interpolation between the k-points, spin-polarised): 75 s on 16 vCPUs (AMD EPYC).", "r²SCAN+U single point with independent-particle optics (28 atoms, 144 k-points, 1 k-point for the optics, 63 empty bands, spin-polarised): 1.7 min on 16 vCPUs (AMD EPYC).", "Together these used 60 vCPU-minutes."]}}